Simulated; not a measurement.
{"material": "amorphous SiO₂/largely crystalline HfO₂ with an oxide layer of 50% Ga and 50% Yb", "family": "dipole layers between amorphous silica and largely crystalline hafnia", "design": {"dopant": "Ga", "codopant": "Yb", "share": 50}, "added_cations_1e14_per_cm2": {"Ga": 3.63, "Yb": 3.63}, "method": "Learned potentials made this structure. NEP89 quenched the two films, and PET-MAD relaxed them, and then, with every mass set to 25 u, melted the middle of the stack at 5000 K, held it at 3200 K for 4.5 ps, cooled it to 1400 K in 9 ps and then to 100 K, and relaxed it. r²SCAN in VASP at 420 eV (PAW, Γ point, dipole correction) then relaxed it for up to 12 steps, towards 0.12 eV/Å. Atoms tagged 0 stayed where the potentials put them, and those tagged 2 moved as one body. A threshold shift is the vacuum step of a blank, which is the same stack with a layer of HfO₂, less this stack's. The learned potential is poor for open 4f shells, so it melted Lu in place of Yb, and only the DFT relaxation tells the two apart. There Yb is trivalent, with its 4f electrons held in the core, so their levels are left out of the gap. Our DFT code has no PAW file of Eu, Gd or Yb with 4f in the core, so VASP calculated these cells. The undoped ones are our DFT code's.", "check_against_measurements": "This method missed its check: for six elements, differences between mean shifts were 0.32 V off, where 0.25 was allowed and predicting no change gives 0.44. That supports a large change's direction, and not its size. The other quantities are unchecked. No measured shift was compared for Ga. No measured shift was compared for Yb.", "limits": "There is no silicon channel, gate metal or fixed charge, and the layer was put at the interface by hand. The potentials have no explicit long-range electrostatics. PET-MAD's energies favour large dipoles more than r²SCAN's do, so it probably exaggerates differences between layers. The slab's free faces can set its gap. The melt's height is fixed by an assumed volume for each oxide, which the added thickness mostly repeats.", "note": "This is one small glass. Its step scatters from glass to glass by 0.6 to 1.2 V, depending on the layer, so only the mean of many is a prediction. A state's shares are of its weight inside VASP's PAW spheres, and another division would give other shares.", "zero_of_the_shifts": "The blank only adds HfO₂ to HfO₂, which should shift nothing, yet its vacuum step lies 0.26 ± 0.05 V from that of the stack with no layer, for an unknown cause. So the zero of these shifts is unsure by about that much, and those from the blank were mostly more negative than the measured ones.", "threshold_shift_of_all_cells_V": {"mean": 0.029, "standard_error": 0.077, "cells": 128, "mean_from_the_stack_with_no_layer": 0.294}, "r2SCAN": {"vacuum_step_hafnia_less_silica_eV": -0.716, "slab_gap_eV": 3.99, "highest_filled_state_shares": {"Si": 0.0, "O": 0.94, "Hf": 0.06, "Ga": 0.0, "Yb": 0.0}, "lowest_empty_state_shares": {"Si": 0.08, "O": 0.45, "Hf": 0.05, "Ga": 0.27, "Yb": 0.15}, "threshold_shift_V": -1.117, "largest_force_left_eV_per_angstrom": 0.217, "dopants": {"Ga": {"effective_coordination_number": 3.98, "oxygen_bond_angstrom": 1.878, "share_of_its_oxygens_on_Si": 0.65, "share_of_its_oxygens_on_Hf": 0.35}, "Yb": {"effective_coordination_number": 5.2, "oxygen_bond_angstrom": 2.203, "share_of_its_oxygens_on_Si": 0.55, "share_of_its_oxygens_on_Hf": 0.5}}, "Si_O_Si_bridges": 40, "oxygens_on_one_Si": 16, "O_O_bonds": 0}, "structure_from_the_learned_potentials": {"cell_angstrom": [10.5, 10.5, 29.0], "elements": "Si O O O O Si O Si O O O O O O O O Si O O O O Si Si O Si Si Si Si O O O O O O O O O Si O O O Si Si O O O Si O Si Si Si Si O O Si O O O O O O O Si Si O O Si Si O Si O O Hf O O O Hf O O Hf O Hf Hf Hf O O O Hf Hf Hf O O O O O O O O O O O Hf O Hf Hf O O O Hf Hf O Hf O Hf O O O O O Hf Hf O O O O O Hf O O O O Hf Hf O Hf O O O O O O O Hf Hf O O O O Ga O O Ga O Ga O Yb O O Ga Yb Yb O Yb O", "tags": "11111001100110100000000001110111011111111100100110011011011010110000000121211111112121121212121212212222112111111121222221222111221221112222122211111111111111111111", "positions_angstrom": [[0.584, 9.174, 13.794], [6.791, 4.896, 11.802], [7.699, 9.643, 12.67], [10.186, 4.526, 14.461], [4.28, 0.481, 10.303], [8.188, 0.898, 6.864], [1.486, 5.811, 5.215], [4.881, 1.658, 11.349], [10.378, 6.062, 11.656], [5.612, 6.841, 7.212], [10.018, 4.666, 8.474], [8.096, 3.337, 10.0], [6.393, 6.666, 13.803], [2.063, 1.444, 7.835], [8.869, 9.111, 10.303], [3.98, 1.221, 5.886], [5.26, 0.381, 6.457], [0.76, 6.857, 7.53], [5.217, 0.581, 8.058], [10.128, 4.132, 5.968], [8.543, 2.496, 7.191], [6.962, 6.324, 8.01], [1.515, 7.2, 6.124], [6.756, 0.891, 6.052], [4.861, 9.972, 9.166], [1.453, 6.078, 11.346], [9.335, 2.349, 10.528], [7.621, 0.767, 12.599], [9.312, 0.175, 5.89], [5.477, 2.983, 10.572], [2.583, 2.659, 16.858], [0.938, 7.718, 14.514], [3.102, 7.544, 6.338], [10.146, 8.781, 12.527], [6.022, 1.081, 12.341], [1.809, 10.1, 13.255], [6.258, 9.396, 9.784], [5.232, 7.262, 14.785], [1.611, 10.464, 10.068], [10.262, 1.664, 9.342], [6.47, 5.328, 9.27], [3.888, 7.674, 12.194], [1.259, 4.335, 5.928], [4.125, 8.691, 8.473], [1.666, 5.605, 9.805], [7.865, 5.227, 7.145], [2.407, 1.551, 6.205], [7.93, 7.239, 11.805], [6.595, 6.458, 12.216], [0.943, 5.465, 8.352], [9.067, 4.085, 7.223], [7.745, 9.167, 9.157], [8.072, 1.428, 13.953], [0.387, 9.993, 7.754], [8.692, 8.668, 11.844], [10.255, 9.878, 14.997], [1.448, 0.438, 5.509], [8.498, 1.193, 11.305], [1.888, 5.185, 12.749], [7.754, 7.709, 8.443], [10.275, 3.115, 11.588], [8.077, 10.421, 8.209], [6.71, 4.115, 10.362], [3.355, 1.246, 16.551], [0.643, 8.482, 5.572], [5.111, 9.277, 6.133], [0.287, 9.986, 6.131], [4.492, 8.036, 7.016], [2.027, 2.975, 5.471], [0.948, 0.635, 8.755], [1.867, 4.512, 7.432], [1.207, 0.996, 18.313], [8.402, 9.734, 22.246], [4.452, 1.76, 15.471], [4.521, 9.728, 23.733], [5.937, 2.792, 19.863], [10.139, 1.009, 19.644], [3.533, 1.566, 12.293], [6.055, 8.112, 17.961], [2.037, 6.272, 18.158], [3.81, 6.981, 13.761], [4.741, 7.94, 19.604], [0.568, 0.973, 23.343], [2.132, 9.667, 18.399], [7.287, 0.986, 21.963], [0.746, 6.278, 19.716], [8.657, 9.725, 20.06], [5.819, 0.98, 23.357], [6.86, 6.263, 17.64], [3.159, 6.219, 22.252], [5.909, 9.678, 19.915], [1.712, 9.721, 23.771], [8.755, 6.28, 20.247], [4.522, 6.222, 23.734], [5.917, 6.14, 19.501], [1.714, 6.218, 23.771], [8.879, 0.985, 18.104], [6.967, 6.234, 23.785], [1.717, 2.719, 23.77], [3.429, 6.248, 20.111], [4.572, 4.478, 21.769], [0.57, 7.971, 23.348], [4.568, 0.976, 21.771], [0.569, 4.471, 23.347], [9.4, 4.583, 16.265], [8.013, 9.597, 16.423], [4.525, 2.73, 23.726], [8.649, 2.754, 20.044], [7.435, 2.715, 18.377], [9.957, 7.933, 19.669], [5.135, 8.832, 14.937], [4.934, 0.957, 19.68], [0.727, 8.08, 17.727], [9.861, 4.674, 19.612], [9.814, 0.985, 21.76], [3.408, 2.614, 20.023], [9.819, 7.979, 21.764], [4.572, 7.97, 21.774], [9.772, 9.734, 23.718], [5.818, 4.481, 23.359], [8.405, 6.234, 22.252], [6.362, 0.98, 18.133], [7.29, 7.982, 21.966], [6.968, 2.732, 23.779], [6.964, 9.732, 23.776], [0.667, 9.625, 19.82], [4.738, 4.485, 19.654], [5.82, 4.219, 17.698], [2.041, 0.971, 21.955], [9.773, 6.229, 23.725], [0.592, 2.994, 19.674], [8.403, 2.735, 22.248], [3.158, 9.722, 22.254], [3.768, 0.669, 18.034], [7.388, 9.672, 18.39], [3.965, 9.274, 12.238], [9.816, 4.482, 21.763], [2.045, 7.969, 21.962], [7.289, 4.488, 21.968], [2.041, 4.47, 21.957], [0.343, 4.935, 17.618], [9.775, 2.73, 23.72], [5.82, 7.978, 23.361], [3.157, 2.722, 22.249], [5.2, 7.008, 11.53], [2.52, 5.67, 15.972], [3.283, 7.908, 18.131], [3.22, 4.58, 18.259], [2.578, 0.05, 11.565], [3.367, 9.696, 20.066], [8.572, 7.814, 18.195], [2.09, 2.695, 18.682], [8.359, 6.274, 16.087], [2.05, 6.265, 14.339], [8.297, 4.71, 18.246], [4.0, 10.452, 14.201], [8.359, 2.903, 16.436], [2.461, 7.351, 11.503], [10.419, 4.511, 12.696], [4.119, 4.22, 16.333], [9.552, 8.127, 16.252], [2.642, 10.417, 15.973], [8.865, 0.87, 15.755], [5.323, 6.234, 16.056]]}, "structure_after_r2SCAN": {"cell_angstrom": [10.5, 10.5, 29.0], "elements": "Si O O O O Si O Si O O O O O O O O Si O O O O Si Si O Si Si Si Si O O O O O O O O O Si O O O Si Si O O O Si O Si Si Si Si O O Si O O O O O O O Si Si O O Si Si O Si O O Hf O O O Hf O O Hf O Hf Hf Hf O O O Hf Hf Hf O O O O O O O O O O O Hf O Hf Hf O O O Hf Hf O Hf O Hf O O O O O Hf Hf O O O O O Hf O O O O Hf Hf O Hf O O O O O O O Hf Hf O O O O Ga O O Ga O Ga O Yb O O Ga Yb Yb O Yb O", "tags": "11111001100110100000000001110111011111111100100110011011011010110000000121211111112121121212121212212222112111111121222221222111221221112222122211111111111111111111", "positions_angstrom": [[0.549, 9.243, 13.743], [6.741, 4.916, 11.776], [7.652, 9.683, 12.626], [10.215, 4.73, 14.386], [4.266, 0.503, 10.272], [8.188, 0.898, 6.864], [1.486, 5.811, 5.215], [4.853, 1.689, 11.308], [10.324, 6.109, 11.547], [5.612, 6.841, 7.212], [10.018, 4.666, 8.474], [8.079, 3.37, 9.96], [6.281, 6.703, 13.737], [2.063, 1.444, 7.835], [8.869, 9.117, 10.29], [3.98, 1.221, 5.886], [5.26, 0.381, 6.457], [0.76, 6.857, 7.53], [5.217, 0.581, 8.058], [10.128, 4.132, 5.968], [8.543, 2.496, 7.191], [6.962, 6.324, 8.01], [1.515, 7.2, 6.124], [6.756, 0.891, 6.052], [4.861, 9.972, 9.166], [1.411, 6.142, 11.289], [9.303, 2.359, 10.486], [7.588, 0.806, 12.536], [9.312, 0.175, 5.89], [5.461, 3.002, 10.533], [2.477, 2.785, 16.66], [0.885, 7.807, 14.492], [3.102, 7.544, 6.338], [10.079, 8.776, 12.526], [5.982, 1.114, 12.317], [1.772, 10.13, 13.163], [6.256, 9.398, 9.781], [5.132, 7.342, 14.707], [1.602, 10.431, 10.038], [10.263, 1.675, 9.325], [6.45, 5.344, 9.254], [3.819, 7.716, 12.144], [1.259, 4.335, 5.928], [4.125, 8.691, 8.473], [1.683, 5.614, 9.782], [7.865, 5.227, 7.145], [2.407, 1.551, 6.205], [7.845, 7.272, 11.763], [6.508, 6.483, 12.159], [0.943, 5.465, 8.352], [9.067, 4.085, 7.223], [7.744, 9.168, 9.152], [8.089, 1.526, 13.841], [0.387, 9.993, 7.754], [8.642, 8.681, 11.824], [10.227, 9.996, 14.914], [1.448, 0.438, 5.509], [8.428, 1.197, 11.205], [1.843, 5.239, 12.664], [7.754, 7.709, 8.443], [10.221, 3.116, 11.573], [8.077, 10.421, 8.209], [6.687, 4.131, 10.337], [3.272, 1.38, 16.388], [0.643, 8.482, 5.572], [5.111, 9.277, 6.133], [0.287, 9.986, 6.131], [4.492, 8.036, 7.016], [2.027, 2.975, 5.471], [0.948, 0.635, 8.755], [1.867, 4.512, 7.432], [1.095, 1.127, 18.125], [8.29, 9.886, 22.039], [4.404, 1.898, 15.34], [4.41, 9.879, 23.526], [5.837, 2.934, 19.698], [10.033, 1.156, 19.462], [3.506, 1.617, 12.247], [5.964, 8.266, 17.795], [1.963, 6.408, 18.04], [3.717, 7.053, 13.706], [4.637, 8.103, 19.412], [0.456, 1.124, 23.136], [2.011, 9.809, 18.248], [7.175, 1.137, 21.756], [0.633, 6.418, 19.555], [8.548, 9.868, 19.873], [5.707, 1.132, 23.15], [6.784, 6.429, 17.52], [3.048, 6.37, 22.045], [5.798, 9.832, 19.724], [1.601, 9.872, 23.564], [8.637, 6.429, 20.043], [4.41, 6.373, 23.527], [5.783, 6.288, 19.315], [1.602, 6.369, 23.564], [8.77, 1.12, 17.944], [6.855, 6.385, 23.578], [1.605, 2.87, 23.563], [3.309, 6.398, 19.902], [4.46, 4.629, 21.562], [0.458, 8.122, 23.141], [4.456, 1.127, 21.564], [0.457, 4.622, 23.14], [9.3, 4.742, 16.139], [7.958, 9.75, 16.265], [4.413, 2.881, 23.519], [8.537, 2.897, 19.858], [7.325, 2.863, 18.205], [9.859, 8.075, 19.491], [5.084, 8.916, 14.845], [4.838, 1.109, 19.505], [0.623, 8.213, 17.602], [9.759, 4.825, 19.439], [9.703, 1.136, 21.552], [3.304, 2.751, 19.843], [9.707, 8.13, 21.557], [4.46, 8.121, 21.567], [9.66, 9.885, 23.51], [5.706, 4.632, 23.152], [8.293, 6.385, 22.045], [6.264, 1.133, 17.969], [7.178, 8.133, 21.76], [6.856, 2.883, 23.572], [6.852, 9.883, 23.569], [0.554, 9.781, 19.649], [4.648, 4.614, 19.478], [5.733, 4.319, 17.555], [1.929, 1.122, 21.748], [9.661, 6.38, 23.518], [0.47, 3.134, 19.474], [8.291, 2.886, 22.041], [3.046, 9.873, 22.047], [3.661, 0.813, 17.873], [7.284, 9.83, 18.22], [3.954, 9.313, 12.173], [9.704, 4.634, 21.556], [1.933, 8.12, 21.755], [7.178, 4.639, 21.761], [1.929, 4.621, 21.75], [0.233, 5.101, 17.464], [9.663, 2.882, 23.512], [5.709, 8.129, 23.154], [3.046, 2.873, 22.042], [5.108, 7.008, 11.462], [2.459, 5.77, 15.904], [3.174, 8.066, 17.963], [3.118, 4.679, 18.112], [2.565, 0.083, 11.522], [3.258, 9.844, 19.883], [8.458, 7.957, 18.029], [1.984, 2.838, 18.494], [8.252, 6.414, 15.934], [1.9, 6.289, 14.285], [8.194, 4.849, 18.074], [3.992, 10.546, 14.106], [8.316, 3.044, 16.283], [2.385, 7.437, 11.449], [10.367, 4.565, 12.612], [4.056, 4.323, 16.198], [9.463, 8.241, 16.126], [2.598, 10.547, 15.785], [8.878, 1.01, 15.669], [5.227, 6.345, 15.99]]}, "run_times": ["melt and quench of 2 cells with the learned potential PET-MAD, 64 runs (164 atoms): 2,583 to 5,877 s each on 4 vCPUs (AMD EPYC, Intel Xeon).", "r²SCAN relaxation in VASP, 128 runs (164 atoms): 961 to 6,635 s each on 16 vCPUs (AMD EPYC, Intel Xeon).", "HSE06 single point in VASP, 4 runs (164 atoms): 1,147 to 1,885 s each on 16 vCPUs (AMD EPYC, Intel Xeon)."]}